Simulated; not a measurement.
{"formula": "BaNiC2", "space_group": "Amm2", "property": "spontaneous polarisation and its reversal", "method": {"name": "r²SCAN, with a search for a non-polar structure from which the Berry phase could be followed, at 0 K", "program": "The DFT code, with our own scripts for that search", "known_error": "In our tests on eight crystals a second program repeated the reference's energy within about 4 meV per atom, but those references all had sound paths to their crystals, and lay less than 200 meV per atom above them."}, "notes": ["The reference was relaxed with its symmetry held, and is given with its own axes, origin and order of sites.", "References were sought only in the crystal's primitive cell. An antipolar order that needs a larger cell wasn't tried, and could lie far lower, even below the crystal.", "The remaining notes are on the crystal's structure and ground state.", "In an intermetallic compound, boride, carbide or silicide of a transition metal, the gap in r²SCAN can be too wide as well as too narrow."], "caution": "Some of these results are doubtful; see the notes after them.", "values": {"spontaneous_polarisation_μC_per_cm2": null, "switching_barrier_upper_bound_meV_per_atom": null, "polar_well_depth_upper_bound_meV_per_atom": null, "ideal_switching_field_upper_bound_MV_per_cm": null, "reference_energy_above_the_crystal_meV_per_atom": 826, "reference_structure": {"space_group": "Cmmm", "cell": {"a": 3.819, "b": 6.512, "c": 4.857}, "sites": [["Ba", "2a", 0, 0, 0], ["Ni", "2c", 0.5, 0, 0.5], ["C", "4f", 0.25, 0.25, 0.5]]}}, "structure": {"cell": {"a": 4.395, "b": 4.628, "c": 6.192}, "sites": [["Ba", "2a", 0, 0, 0], ["Ni", "2b", 0.5, 0, 0.3761], ["C", "4e", 0.5, 0.1431, 0.6822]], "relaxed_in": "r²SCAN", "starting_structure": "a calculated one from the Alexandria database"}, "ground_state": {"method": "r²SCAN", "program": "dft", "energy_above_hull_meV_per_atom": 51, "magnetic_order": "none"}, "notes_on_the_results": {"notes": ["No polarisation or barrier is given. The reference is a non-polar structure halfway to the reversed crystal, but it has no gap, or one under 0.15 eV, in r²SCAN (whose gaps are usually too narrow). Each atom is taken straight to a nearby place of its kind in the reversed copy, so routes on which a group turns far, and most on which layers slide, aren't tried.", "The reference lies so high that it says little of how firmly the crystal is polar, and no depth is given for the polar well.", "The search went on to far references, which take a large shear, or a shift of over 1.2 Å for some atom or 0.56 Å as a root mean square, but any that DFT was given couldn't be relaxed, or changed too far as it relaxed.", "The remaining notes are on the crystal's structure and ground state.", "Another structure of this formula, one from our own calculations in space group P4/nmm, lies 22 meV per atom below the crystal."]}, "run_times": {"this_property": ["r²SCAN relaxation, 8 runs (4 atoms): from 8 s (72 k-points, 2 steps) to 49 s (189 k-points, cell with vacuum, 15 steps) on 4 vCPUs (AMD EPYC), summing to 3.3 min.", "r²SCAN relaxation, 2 runs (4 atoms): 16 s (3,600 k-points, 6 steps) and 29 s (2,420 k-points, 4 steps) on 16 vCPUs (AMD EPYC).", "The learned potential PET-OMat, screening of polarisation-switching paths (4 atoms, 2 paths): 17 s on 4 vCPUs (AMD EPYC).", "r²SCAN relaxation, unconverged (4 atoms, 320 k-points, 40 steps): 92 s on 4 vCPUs (AMD EPYC).", "Together these used 32 vCPU-minutes."]}}